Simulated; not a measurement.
{"formula": "Na2Al2O(BO3)2", "space_group": "Cc", "property": "Bader charges", "method": {"name": "r²SCAN, with Bader's analysis of the density", "program": "our DFT code", "known_error": "In our tests on over 100 crystals, our DFT code's and VASP's mean charges of an element differed by 0.01 e in the median, and by about 0.3 e at most, in perchlorates, where our DFT code's match a calculation with all the electrons."}, "notes": ["A Bader charge is not an oxidation state: in a salt it's usually smaller, and in an alloy it also counts how the atoms share the space.", "Our own script averages the atoms' charges, and gives any maximum of the density on a bond between two like atoms of a non-metal or metalloid to those atoms.", "The remaining notes are on the crystal's structure and ground state.", "The gap in r²SCAN is typically 20 to 30% too narrow, by our tests."], "values": {"mean_charges_e": {"Na": 0.9, "Al": 2.57, "B": 2.43, "O": -1.68}, "mean_basin_volumes_Å3": {"Na": 8.8, "Al": 3.5, "B": 1.6, "O": 17.4}}, "structure": {"cell": {"a": 4.797, "b": 8.293, "c": 15.072, "beta": 90.76}, "sites": [["Na", "4a", 0, 0.0069, 0], ["Na", "4a", 0.0242, 0.0079, 0.2491], ["Al", "4a", 0.0011, 0.3162, 0.3598], ["Al", "4a", 0.4711, 0.1555, 0.6385], ["B", "4a", 0.0269, 0.3498, 0.8942], ["B", "4a", 0.4838, 0.1909, 0.1034], ["O", "4a", 0.1546, 0.4979, 0.8863], ["O", "4a", 0.19, 0.2197, 0.9172], ["O", "4a", 0.2453, 0.1614, 0.3791], ["O", "4a", 0.2579, 0.2927, 0.5798], ["O", "4a", 0.3285, 0.3284, 0.1171], ["O", "4a", 0.3621, 0.0425, 0.1137], ["O", "4a", 0.4064, 0.1927, 0.749]], "relaxed_in": "r²SCAN", "starting_structure": "a calculated one from the Alexandria database"}, "ground_state": {"method": "r²SCAN", "program": "our DFT code", "energy_above_hull_meV_per_atom": 7, "magnetic_order": "none"}, "run_times": {"this_property": ["Our DFT code, r²SCAN single point with Bader charges (26 atoms, 144 k-points): 23 s on 16 vCPUs (Intel Xeon)."]}}